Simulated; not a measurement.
{"formula": "AgPdTi2F11", "space_group": "C2/m", "property": "effective masses", "method": {"name": "r²SCAN without spin–orbit coupling or phonons, as the bare bands' conductivity masses, averaged over each edge's carriers at 300 K", "program": "The DFT code and BoltzTraP2 26.3.1", "known_error": "We have no test on magnets or on bands as narrow as its electrons' and holes', whose masses depend strongly on the functional, and whose real carriers often hop as small polarons."}, "notes": ["A carrier's mass is the harmonic mean over directions.", "The distance to the next band is the least at one k-point, among the states within 0.1 eV of the edge.", "The masses are averaged over magnetic domains.", "The moments are held in their order, which a real crystal may have lost at 300 K. Another order, even of nearly the same energy, can halve or double a heavy mass.", "Values are capped at 50 mₑ. A heavier mass is only rough, and the interpolation's noise can make it far too light.", "The remaining notes are on the crystal's structure and ground state.", "r²SCAN can choose the wrong magnetic order, or give one to a crystal that really has none."], "caution": "Some of these results are doubtful; see the notes after them.", "structure": {"cell": {"a": 9.153, "b": 6.783, "c": 7.443, "beta": 116.29}, "sites": [["Ag", "2a", 0, 0, 0], ["Pd", "2c", 0, 0, 0.5], ["Ti", "4i", 0.493, 0, 0.7641], ["F", "2d", 0, 0.5, 0.5], ["F", "4g", 0, 0.3392, 0], ["F", "4i", 0.2651, 0, 0.6575], ["F", "4i", 0.288, 0, 0.1107], ["F", "8j", 0.0178, 0.2236, 0.3043]], "relaxed_in": "r²SCAN", "starting_structure": "a calculated one from the Open Quantum Materials Database"}, "values": {"electron_mass_mₑ": "over 50", "electron_masses_by_direction_mₑ": {"at 12° from the normal to the bc plane": "over 50", "at 12° from c": "over 50", "along b": "over 50"}, "electron_density_of_states_mass_mₑ": 20, "effective_density_of_conduction_states_at_300_K_per_cm3": 2.2e+21, "distance_to_the_next_conduction_band_of_its_spin_eV": 0.1, "hole_mass_mₑ": 5.0, "hole_masses_by_direction_mₑ": {"along b": 1.7, "at 4° from a": "over 50", "at 4° from the normal to the ab plane": "over 50"}, "hole_density_of_states_mass_mₑ": 14, "effective_density_of_valence_states_at_300_K_per_cm3": 1.3e+21, "distance_to_the_next_valence_band_of_its_spin_eV": 0.03}, "ground_state": {"method": "r²SCAN", "program": "dft", "energy_above_hull_meV_per_atom": 31, "magnetic_order": "antiferromagnetic"}, "notes_on_the_results": {"notes": ["Electrons: 59 mₑ at 12° from the normal to the bc plane, 88 at 12° from c and 94 along b, with a harmonic mean of 77. Their density-of-states mass, with all bands and valleys, is 19.7 mₑ. At the edge's own wavevector, the next band of its spin lies 0.15 eV higher. Among the states within 0.1 eV of the edge, that vertical distance falls to about 0.10 eV.", "Holes: 1.73 mₑ along b, 87 at 4° from a and over 160 at 4° from the normal to the ab plane, with a harmonic mean of 5.04. Their density-of-states mass, with all bands and valleys, is 13.8 mₑ. At the edge's own wavevector, the next band of its spin lies 0.22 eV lower. Among the states within 0.1 eV of the edge, that vertical distance falls to about 0.03 eV.", "The gap of these bands, 1.25 eV, is well under HSE06's, 2.88, so their edges may be other states than the real ones, or have other shapes.", "The magnetic cell is twice as large as the crystal's primitive cell. That folds the bands, so the next band can be the same one, brought from another wavevector.", "The remaining notes are on the crystal's structure and ground state.", "Without a U, the gap in r²SCAN of a compound with moments on an open d shell can be several times too narrow."]}, "run_times": {"this_property": ["r²SCAN single point with band energies, 6 runs (30 atoms, 96 k-points, spin-polarised): from 39 s (bands at 1 k-point) to 2.4 min (bands at 320 k-points) on 16 vCPUs (AMD EPYC), summing to 9.4 min.", "BoltzTraP2, band interpolation and Boltzmann transport (30 atoms, 8 bands, 609 irreducible k-points): 8 s on 4 vCPUs (AMD EPYC).", "Together these used 2.5 vCPU-hours."]}}